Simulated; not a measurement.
{"formula": "BaWO4", "space_group": "I4_1/a", "property": "core-level binding energy in X-ray photoemission", "of": {"line": "Ba 3d5/2"}, "method": {"name": "HSE06 without the valence electrons' spin–orbit coupling, with a core electron taken out of one atom in a supercell of 72 atoms, and the valence electrons relaxed (ΔSCF)", "program": "dft", "known_error": "In our tests without moments, this calculation in HSE06 put 15 measured lines of elements past Ti too low by 0.4 to 2.8 eV, and in our runs it put the 3d lines of Ba and Cs about 5 eV below estimates that add r²SCAN's shift to the metal's measured line, so only differences between one element's crystals should be set against measurements."}, "notes": ["The hole leaves the supercell charged. The DFT code adds 0.59 eV for its periodic images, with the electrons' permittivity of 3.3 that it gives in r²SCAN.", "Counted from the valence band's top, an energy tells as much of that top as of the atom's charge, and a spectrum that is counted from the Fermi level would lie higher.", "The energies are the calculation's own, with no measured line to set their scale. In the supercell, the DFT code's search for a lower state of the electrons was off. Satellites, vibrations and surfaces are left out.", "The remaining notes are on the crystal's structure and ground state.", "In a wide-gap oxide of Ti, V, Nb, Ta, Mo or W, the gap in r²SCAN is typically 0 to 15% below the measured edge of absorption, by our tests."], "structure": {"origin_choice": 2, "cell": {"a": 5.644, "c": 12.683}, "sites": [["Ba", "4a", 0, 0.25, 0.125], ["W", "4b", 0, 0.25, 0.625], ["O", "16f", 0.125, 0.0197, 0.7036]], "relaxed_in": "r²SCAN", "starting_structure": "a calculated one from the Materials Project"}, "values": {"binding_energy_from_the_valence_band_top_eV": 772.64, "counted_from": "the valence band's top"}, "ground_state": {"method": "r²SCAN", "program": "dft", "energy_above_hull_meV_per_atom": 0, "magnetic_order": "none"}, "notes_on_the_results": {"notes": ["The same calculation in plain r²SCAN gives 776.31 eV. Part of that difference is the core's own, and alike in all of the element's crystals.", "The remaining notes are on the crystal's structure and ground state.", "The crystal's relaxation began in space group C2/c with 12 atoms in the primitive cell, and ended within 0.03 Å of the higher symmetry of space group I4_1/a."]}, "run_times": {"this_property": ["HSE06 single point (12 atoms, 24 k-points): 15 s on 16 vCPUs (AMD EPYC).", "r²SCAN DFPT permittivity and Born charges with their ground state (12 atoms, 45 k-points, 45-point k-mesh for the density and further k-points of its own for the field's response): 12 s on 16 vCPUs (AMD EPYC).", "pydefect, image-charge correction: 3 s on 4 vCPUs (AMD EPYC).", "HSE06 ΔSCF core-level binding energy from a ground state and a spin-polarised core-hole run (72 atoms, 4 k-points): 13 min on 32 vCPUs (AMD EPYC).", "r²SCAN single point (12 atoms, 24 k-points): 6 s on 4 vCPUs (AMD EPYC).", "r²SCAN ΔSCF core-level binding energy from a ground state and a spin-polarised core-hole run (72 atoms, 4 k-points): 54 s on 16 vCPUs (AMD EPYC).", "Together these used 7.4 vCPU-hours."]}}